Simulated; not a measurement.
{"material": "amorphous B₀.₆Dy₀.₄O₀.₉₁N₀.₃₉ on 4H-SiC", "family": "amorphous insulators on GaN and silicon carbide", "design": {"channel": "4H-SiC", "host": "B", "guest": "Dy", "share": 0.4, "nitrogen": 0.3}, "what": "one periodic stack of amorphous B₀.₆Dy₀.₄O₀.₉₁N₀.₃₉ and 4H-SiC(0001), with two interfaces", "formula": "Dy20B30C120H24N22O54Si120", "method": "Quenched from the melt with the learned potential PET-MAD, and partly relaxed in r²SCAN (our DFT code) with the channel's inner planes held. The barriers use this stack's line-up, HSE06 edges for the channel, and dielectric-dependent PBE0 edges for the vibrating glass. The channel is two mirrored halves, whose backs are capped with hydrogen and face each other across a gap.", "check_against_measurements": {"summary": "Barriers for holes were compared with 18 photoemission values from three groups, mostly of simple oxides on GaN. A change of insulator within one group's values was 0.63 eV off, against 1.03 eV for predicting no change, but among the metal oxides alone it was hardly better than predicting no change. Barriers for electrons failed the same check (1.6 eV off, no better than no change), and oxynitrides, the interface's own dipole and the other properties are unchecked.", "properties": {"barrier for holes": {"bar": "missed, with an error in a change of 0.63 eV, where 0.5 was allowed and predicting no change gives 1.03", "least_change_taken_as_resolved": "0.65 eV"}}, "failed": {"barrier for electrons": "an error in a change of 1.63 eV, against a bar of 0.50 and 1.60 for predicting no change"}}, "known_limit": "Against 12 measured cases on GaN and SiC, ten of this method's conduction edges were within about 0.8 eV, as often high as low. MgO's was about 3 eV too low, and that of an oxide of Al and Ti 1.5 eV too high. So a change in the barrier for electrons between insulators was no better than predicting none. Where our DFT code holds a lanthanide's 4f shell in the core, it uses pslibrary's PAW files with an added f projector. That projector was set by agreement with VASP, so a repeat in VASP isn't wholly independent.", "caveats": ["The learned potential treated Dy as Y. DFT has Dy with its 4f shell in the core, so the edges leave out any 4f levels.", "By our own rule, a cell is partly crystallised if its cations' strongest Bragg peak is over half a perfect crystal's. Glassy ones have 0.15 to 0.4 of it, and some lie between.", "The hybrid's gaps of these glasses can miss those of real films by about 2 eV either way. Silica's is 9.9 eV against a measured 8.9 (Afanas'ev and Stesmans, 2000), and MgO's barriers on GaN are 2.3 eV for holes and 0.1 for electrons, against a measured 1.2 and 2.8 (Supardan and colleagues, 2019)."], "quench_ps": 13.8, "partly_crystallised": false, "strongest_bragg_peak_of_the_cations": 0.134, "barriers_ev": {"electrons": 1.373, "holes": 1.389}, "r2scan_gap_at_one_k_point_ev": 1.845, "largest_force_left_ev_angstrom": 0.344, "structure_from_learned_potential": {"lattice_angstrom": [[9.228, 5.328, 0.0], [-9.228, 5.328, 0.0], [0.0, 0.0, 46.225]], "sites_fractional": [["Si", 0.9951, 0.4977, 0.5932], ["Si", 0.1654, 0.8397, 0.5913], ["Si", 0.0052, 0.0024, 0.5926], ["Si", 0.1705, 0.3399, 0.5929], ["Si", 0.3363, 0.6778, 0.5931], ["Si", 0.3302, 0.1653, 0.5899], ["Si", 0.4941, 0.4983, 0.593], ["Si", 0.6655, 0.8339, 0.5931], ["Si", 0.499, 0.9998, 0.5905], ["Si", 0.665, 0.3331, 0.5949], ["Si", 0.8319, 0.6701, 0.5939], ["Si", 0.8353, 0.1638, 0.5937], ["C", 0.1646, 0.669, 0.5807], ["C", 0.3333, 0.0009, 0.5775], ["C", 0.1663, 0.1713, 0.5786], ["C", 0.3333, 0.5076, 0.5796], ["C", 0.5015, 0.8357, 0.5781], ["C", 0.4988, 0.3336, 0.5797], ["C", 0.663, 0.6647, 0.5803], ["C", 0.8358, 0.9986, 0.5797], ["C", 0.6681, 0.1677, 0.5801], ["C", 0.8304, 0.5009, 0.5802], ["C", 0.9984, 0.8348, 0.5784], ["C", 0.0009, 0.3341, 0.5799], ["Si", 0.1661, 0.6669, 0.5387], ["Si", 0.3333, 0.9999, 0.5373], ["Si", 0.1659, 0.1675, 0.5379], ["Si", 0.3335, 0.5019, 0.5384], ["Si", 0.5004, 0.8333, 0.5378], ["Si", 0.5004, 0.3338, 0.5385], ["Si", 0.666, 0.6661, 0.5389], ["Si", 0.8339, 0.9996, 0.5386], ["Si", 0.6673, 0.1672, 0.5388], ["Si", 0.8324, 0.5, 0.539], ["Si", 0.9992, 0.8333, 0.538], ["Si", 0.0001, 0.3333, 0.5387], ["C", 0.1667, 0.5, 0.5249], ["C", 0.3333, 0.8333, 0.5249], ["C", 0.1667, 1.0, 0.5249], ["C", 0.3333, 0.3333, 0.5249], ["C", 0.5, 0.6667, 0.5249], ["C", 0.5, 0.1667, 0.5249], ["C", 0.6667, 0.5, 0.5249], ["C", 0.8333, 0.8333, 0.5249], ["C", 0.6667, 1.0, 0.5249], ["C", 0.8333, 0.3333, 0.5249], ["C", 0.0, 0.6667, 0.5249], ["C", 0.0, 0.1667, 0.5249], ["Si", 0.1667, 0.5, 0.4839], ["Si", 0.3333, 0.8333, 0.4839], ["Si", 0.1667, 1.0, 0.4839], ["Si", 0.3333, 0.3333, 0.4839], ["Si", 0.5, 0.6667, 0.4839], ["Si", 0.5, 0.1667, 0.4839], ["Si", 0.6667, 0.5, 0.4839], ["Si", 0.8333, 0.8333, 0.4839], ["Si", 0.6667, 1.0, 0.4839], ["Si", 0.8333, 0.3333, 0.4839], ["Si", 0.0, 0.6667, 0.4839], ["Si", 0.0, 0.1667, 0.4839], ["C", 0.1667, 0.6667, 0.4703], ["C", 0.3333, 0.0, 0.4703], ["C", 0.1667, 0.1667, 0.4703], ["C", 0.3333, 0.5, 0.4703], ["C", 0.5, 0.8333, 0.4703], ["C", 0.5, 0.3333, 0.4703], ["C", 0.6667, 0.6667, 0.4703], ["C", 0.8333, 0.0, 0.4703], ["C", 0.6667, 0.1667, 0.4703], ["C", 0.8333, 0.5, 0.4703], ["C", 0.0, 0.8333, 0.4703], ["C", 0.0, 0.3333, 0.4703], ["Si", 0.1667, 0.6667, 0.4294], ["Si", 0.3333, 0.0, 0.4294], ["Si", 0.1667, 0.1667, 0.4294], ["Si", 0.3333, 0.5, 0.4294], ["Si", 0.5, 0.8333, 0.4294], ["Si", 0.5, 0.3333, 0.4294], ["Si", 0.6667, 0.6667, 0.4294], ["Si", 0.8333, 0.0, 0.4294], ["Si", 0.6667, 0.1667, 0.4294], ["Si", 0.8333, 0.5, 0.4294], ["Si", 0.0, 0.8333, 0.4294], ["Si", 0.0, 0.3333, 0.4294], ["C", 1.0, 0.5, 0.4159], ["C", 0.1667, 0.8333, 0.4159], ["C", 0.0, 0.0, 0.4159], ["C", 0.1667, 0.3333, 0.4159], ["C", 0.3333, 0.6667, 0.4159], ["C", 0.3333, 0.1667, 0.4159], ["C", 0.5, 0.5, 0.4159], ["C", 0.6667, 0.8333, 0.4159], ["C", 0.5, 1.0, 0.4159], ["C", 0.6667, 0.3333, 0.4159], ["C", 0.8333, 0.6667, 0.4159], ["C", 0.8333, 0.1667, 0.4159], ["Si", 1.0, 0.5, 0.375], ["Si", 0.1667, 0.8333, 0.375], ["Si", 0.0, 0.0, 0.375], ["Si", 0.1667, 0.3333, 0.375], ["Si", 0.3333, 0.6667, 0.375], ["Si", 0.3333, 0.1667, 0.375], ["Si", 0.5, 0.5, 0.375], ["Si", 0.6667, 0.8333, 0.375], ["Si", 0.5, 1.0, 0.375], ["Si", 0.6667, 0.3333, 0.375], ["Si", 0.8333, 0.6667, 0.375], ["Si", 0.8333, 0.1667, 0.375], ["C", 0.1667, 0.6667, 0.3613], ["C", 0.3333, 0.0, 0.3613], ["C", 0.1667, 0.1667, 0.3613], ["C", 0.3333, 0.5, 0.3613], ["C", 0.5, 0.8333, 0.3613], ["C", 0.5, 0.3333, 0.3613], ["C", 0.6667, 0.6667, 0.3613], ["C", 0.8333, 0.0, 0.3613], ["C", 0.6667, 0.1667, 0.3613], ["C", 0.8333, 0.5, 0.3613], ["C", 0.0, 0.8333, 0.3613], ["C", 0.0, 0.3333, 0.3613], ["H", 0.1667, 0.6667, 0.3382], ["H", 0.3333, 0.0, 0.3382], ["H", 0.1667, 0.1667, 0.3382], ["H", 0.3333, 0.5, 0.3382], ["H", 0.5, 0.8333, 0.3382], ["H", 0.5, 0.3333, 0.3382], ["H", 0.6667, 0.6667, 0.3382], ["H", 0.8333, 0.0, 0.3382], ["H", 0.6667, 0.1667, 0.3382], ["H", 0.8333, 0.5, 0.3382], ["H", 0.0, 0.8333, 0.3382], ["H", 0.0, 0.3333, 0.3382], ["Si", 0.0061, 0.5062, 0.0001], ["Si", 0.1743, 0.8389, 0.9995], ["Si", 0.0052, 0.0036, 0.0074], ["Si", 0.1708, 0.3418, 0.0016], ["Si", 0.3422, 0.6801, 0.9989], ["Si", 0.3392, 0.1684, 0.9989], ["Si", 0.5012, 0.5091, 0.9991], ["Si", 0.6714, 0.8346, 0.9994], ["Si", 0.5093, 0.0076, 0.9991], ["Si", 0.6717, 0.3389, 0.9996], ["Si", 0.833, 0.672, 0.9992], ["Si", 0.8513, 0.1803, 0.9977], ["C", 0.1723, 0.6733, 0.0136], ["C", 0.3394, 0.0047, 0.0134], ["C", 0.1727, 0.1715, 0.0132], ["C", 0.3372, 0.5084, 0.0132], ["C", 0.5101, 0.8418, 0.0137], ["C", 0.5022, 0.3389, 0.0124], ["C", 0.6685, 0.6701, 0.0139], ["C", 0.8376, 0.0047, 0.0123], ["C", 0.6775, 0.1737, 0.0122], ["C", 0.8368, 0.5066, 0.013], ["C", 0.0045, 0.8361, 0.0136], ["C", 0.0062, 0.3405, 0.0149], ["Si", 0.1681, 0.6678, 0.0542], ["Si", 0.3349, 0.0006, 0.0542], ["Si", 0.1684, 0.1677, 0.0552], ["Si", 0.3341, 0.5024, 0.0542], ["Si", 0.5017, 0.8346, 0.0542], ["Si", 0.5006, 0.3344, 0.0539], ["Si", 0.6661, 0.6664, 0.0545], ["Si", 0.8327, 0.0008, 0.0547], ["Si", 0.6689, 0.168, 0.0537], ["Si", 0.8335, 0.5009, 0.054], ["Si", 0.0006, 0.8327, 0.0551], ["Si", 0.0004, 0.3349, 0.0549], ["C", 0.1667, 0.5, 0.068], ["C", 0.3333, 0.8333, 0.068], ["C", 0.1667, 1.0, 0.068], ["C", 0.3333, 0.3333, 0.068], ["C", 0.5, 0.6667, 0.068], ["C", 0.5, 0.1667, 0.068], ["C", 0.6667, 0.5, 0.068], ["C", 0.8333, 0.8333, 0.068], ["C", 0.6667, 1.0, 0.068], ["C", 0.8333, 0.3333, 0.068], ["C", 0.0, 0.6667, 0.068], ["C", 0.0, 0.1667, 0.068], ["Si", 0.1667, 0.5, 0.1089], ["Si", 0.3333, 0.8333, 0.1089], ["Si", 0.1667, 1.0, 0.1089], ["Si", 0.3333, 0.3333, 0.1089], ["Si", 0.5, 0.6667, 0.1089], ["Si", 0.5, 0.1667, 0.1089], ["Si", 0.6667, 0.5, 0.1089], ["Si", 0.8333, 0.8333, 0.1089], ["Si", 0.6667, 1.0, 0.1089], ["Si", 0.8333, 0.3333, 0.1089], ["Si", 0.0, 0.6667, 0.1089], ["Si", 0.0, 0.1667, 0.1089], ["C", 0.1667, 0.6667, 0.1226], ["C", 0.3333, 0.0, 0.1226], ["C", 0.1667, 0.1667, 0.1226], ["C", 0.3333, 0.5, 0.1226], ["C", 0.5, 0.8333, 0.1226], ["C", 0.5, 0.3333, 0.1226], ["C", 0.6667, 0.6667, 0.1226], ["C", 0.8333, 0.0, 0.1226], ["C", 0.6667, 0.1667, 0.1226], ["C", 0.8333, 0.5, 0.1226], ["C", 0.0, 0.8333, 0.1226], ["C", 0.0, 0.3333, 0.1226], ["Si", 0.1667, 0.6667, 0.1634], ["Si", 0.3333, 0.0, 0.1634], ["Si", 0.1667, 0.1667, 0.1634], ["Si", 0.3333, 0.5, 0.1634], ["Si", 0.5, 0.8333, 0.1634], ["Si", 0.5, 0.3333, 0.1634], ["Si", 0.6667, 0.6667, 0.1634], ["Si", 0.8333, 0.0, 0.1634], ["Si", 0.6667, 0.1667, 0.1634], ["Si", 0.8333, 0.5, 0.1634], ["Si", 0.0, 0.8333, 0.1634], ["Si", 0.0, 0.3333, 0.1634], ["C", 1.0, 0.5, 0.1769], ["C", 0.1667, 0.8333, 0.1769], ["C", 0.0, 0.0, 0.1769], ["C", 0.1667, 0.3333, 0.1769], ["C", 0.3333, 0.6667, 0.1769], ["C", 0.3333, 0.1667, 0.1769], ["C", 0.5, 0.5, 0.1769], ["C", 0.6667, 0.8333, 0.1769], ["C", 0.5, 1.0, 0.1769], ["C", 0.6667, 0.3333, 0.1769], ["C", 0.8333, 0.6667, 0.1769], ["C", 0.8333, 0.1667, 0.1769], ["Si", 1.0, 0.5, 0.2179], ["Si", 0.1667, 0.8333, 0.2179], ["Si", 0.0, 0.0, 0.2179], ["Si", 0.1667, 0.3333, 0.2179], ["Si", 0.3333, 0.6667, 0.2179], ["Si", 0.3333, 0.1667, 0.2179], ["Si", 0.5, 0.5, 0.2179], ["Si", 0.6667, 0.8333, 0.2179], ["Si", 0.5, 1.0, 0.2179], ["Si", 0.6667, 0.3333, 0.2179], ["Si", 0.8333, 0.6667, 0.2179], ["Si", 0.8333, 0.1667, 0.2179], ["C", 0.1667, 0.6667, 0.2315], ["C", 0.3333, 0.0, 0.2315], ["C", 0.1667, 0.1667, 0.2315], ["C", 0.3333, 0.5, 0.2315], ["C", 0.5, 0.8333, 0.2315], ["C", 0.5, 0.3333, 0.2315], ["C", 0.6667, 0.6667, 0.2315], ["C", 0.8333, 0.0, 0.2315], ["C", 0.6667, 0.1667, 0.2315], ["C", 0.8333, 0.5, 0.2315], ["C", 0.0, 0.8333, 0.2315], ["C", 0.0, 0.3333, 0.2315], ["H", 0.1667, 0.6667, 0.2547], ["H", 0.3333, 0.0, 0.2547], ["H", 0.1667, 0.1667, 0.2547], ["H", 0.3333, 0.5, 0.2547], ["H", 0.5, 0.8333, 0.2547], ["H", 0.5, 0.3333, 0.2547], ["H", 0.6667, 0.6667, 0.2547], ["H", 0.8333, 0.0, 0.2547], ["H", 0.6667, 0.1667, 0.2547], ["H", 0.8333, 0.5, 0.2547], ["H", 0.0, 0.8333, 0.2547], ["H", 0.0, 0.3333, 0.2547], ["N", 0.608, 0.8093, 0.7575], ["O", 0.1569, 0.1546, 0.7176], ["B", 0.1835, 0.3903, 0.896], ["O", 0.3512, 0.7156, 0.6293], ["B", 0.188, 0.9918, 0.8205], ["N", 0.8303, 0.6914, 0.9625], ["N", 0.6189, 0.0619, 0.7585], ["B", 0.3965, 0.1953, 0.8815], ["O", 0.0647, 0.3207, 0.7547], ["N", 0.2605, 0.9104, 0.8122], ["Dy", 0.1321, 0.9217, 0.7139], ["N", 0.0174, 0.5134, 0.689], ["Dy", 0.9947, 0.659, 0.9378], ["B", 0.421, 0.4177, 0.6947], ["Dy", 0.8411, 0.1445, 0.8494], ["B", 0.3415, 0.8773, 0.6921], ["Dy", 0.5062, 0.7262, 0.7098], ["O", 0.8322, 0.1926, 0.8956], ["N", 0.2502, 0.4068, 0.7925], ["B", 0.332, 0.8501, 0.8226], ["O", 0.0364, 0.0035, 0.6287], ["B", 0.1495, 0.4191, 0.7749], ["N", 0.6931, 0.9649, 0.6951], ["O", 0.0943, 0.7047, 0.7483], ["O", 0.7294, 0.7438, 0.9189], ["N", 0.5056, 0.0043, 0.9619], ["N", 0.5954, 0.9889, 0.8605], ["B", 0.7147, 0.1946, 0.7428], ["O", 0.8104, 0.3088, 0.8247], ["O", 0.8522, 0.938, 0.8535], ["O", 0.8377, 0.8135, 0.7677], ["O", 0.5069, 0.734, 0.8736], ["O", 0.6869, 0.8223, 0.9633], ["O", 0.1982, 0.3577, 0.6288], ["B", 0.1599, 0.6199, 0.6961], ["O", 0.9845, 0.4911, 0.6286], ["O", 0.8482, 0.1578, 0.6283], ["N", 0.4082, 0.7882, 0.8304], ["Dy", 0.706, 0.186, 0.9358], ["O", 0.9312, 0.7875, 0.6881], ["B", 0.3299, 0.4161, 0.6431], ["O", 0.6378, 0.1413, 0.6731], ["B", 0.1752, 0.0093, 0.6391], ["B", 0.794, 0.6841, 0.7006], ["O", 0.0725, 0.8538, 0.9076], ["O", 0.1631, 0.3351, 0.9666], ["O", 0.1673, 0.843, 0.9643], ["B", 0.9793, 0.2681, 0.8964], ["N", 0.6895, 0.5275, 0.868], ["Dy", 0.2834, 0.9888, 0.9262], ["N", 0.0757, 0.3291, 0.92], ["B", 0.5043, 0.8356, 0.8552], ["O", 0.4767, 0.9778, 0.6263], ["B", 0.8383, 0.4264, 0.813], ["B", 0.1961, 0.6831, 0.7625], ["O", 0.4408, 0.4979, 0.719], ["B", 0.6009, 0.0042, 0.6808], ["Dy", 0.9553, 0.4475, 0.736], ["B", 0.0649, 0.1635, 0.7018], ["Dy", 0.4228, 0.6347, 0.7962], ["O", 0.6043, 0.5997, 0.776], ["B", 0.818, 0.1005, 0.7044], ["O", 0.1653, 0.8661, 0.6271], ["B", 0.7487, 0.4743, 0.8909], ["O", 0.3357, 0.7772, 0.7677], ["Dy", 0.2335, 0.3043, 0.8375], ["O", 0.9966, 0.1156, 0.8191], ["B", 0.6931, 0.7419, 0.7674], ["Dy", 0.996, 0.776, 0.7865], ["Dy", 0.8826, 0.7733, 0.8803], ["Dy", 0.4969, 0.3535, 0.9382], ["B", 0.5117, 0.0381, 0.8707], ["N", 0.0769, 0.3082, 0.8712], ["O", 0.8423, 0.6892, 0.6289], ["N", 0.4514, 0.8787, 0.6735], ["Dy", 0.3831, 0.0247, 0.7675], ["O", 0.6618, 0.3312, 0.9641], ["O", 0.4099, 0.855, 0.9203], ["O", 0.3293, 0.4154, 0.6726], ["N", 0.4322, 0.2991, 0.8583], ["Dy", 0.5827, 0.427, 0.743], ["O", 0.7867, 0.5863, 0.7196], ["B", 0.0394, 0.2908, 0.95], ["O", 0.4902, 0.3399, 0.6934], ["O", 0.2067, 0.0228, 0.6685], ["Dy", 0.1851, 0.192, 0.7685], ["N", 0.8163, 0.209, 0.7208], ["O", 0.6853, 0.7036, 0.6896], ["O", 0.4062, 0.538, 0.8412], ["O", 0.3053, 0.1375, 0.6252], ["O", 0.0061, 0.507, 0.9654], ["O", 0.6659, 0.3528, 0.9075], ["O", 0.6534, 0.322, 0.63], ["O", 0.3644, 0.9702, 0.714], ["Dy", 0.8787, 0.3047, 0.6623], ["Dy", 0.8234, 0.8995, 0.6595], ["B", 0.9632, 0.9875, 0.8333], ["O", 0.2547, 0.1332, 0.8122], ["B", 0.7562, 0.7537, 0.9485], ["N", 0.8907, 0.2014, 0.9611], ["O", 0.4961, 0.5211, 0.9633], ["O", 0.13, 0.5438, 0.7754], ["O", 0.402, 0.2303, 0.7581], ["N", 0.951, 0.1394, 0.6862], ["B", 0.4085, 0.5822, 0.8687], ["B", 0.4221, 0.8584, 0.9506], ["B", 0.6243, 0.9413, 0.7585], ["O", 0.2674, 0.6236, 0.7114], ["O", 0.4606, 0.473, 0.6286], ["O", 0.6609, 0.8377, 0.6279], ["N", 0.3319, 0.5008, 0.8939], ["O", 0.1963, 0.7704, 0.6862], ["N", 0.4211, 0.0753, 0.881], ["N", 0.3643, 0.7162, 0.9631], ["B", 0.4261, 0.8505, 0.6418], ["O", 0.8919, 0.5678, 0.8959], ["N", 0.0392, 0.9078, 0.8299], ["Dy", 0.4803, 0.6837, 0.9263], ["O", 0.1493, 0.9682, 0.76], ["B", 0.5579, 0.4192, 0.8614], ["Dy", 0.471, 0.1895, 0.6604], ["Dy", 0.0035, 0.6726, 0.6552], ["O", 0.3371, 0.1661, 0.9635], ["O", 0.7211, 0.3231, 0.7507], ["O", 0.8697, 0.5431, 0.8003], ["O", 0.3331, 0.2061, 0.9065]]}, "structure_after_r2scan": {"lattice_angstrom": [[9.228, 5.328, 0.0], [-9.228, 5.328, 0.0], [0.0, 0.0, 46.225]], "sites_fractional": [["Si", 0.9926, 0.4931, 0.5934], ["Si", 0.1626, 0.8345, 0.5913], ["Si", 0.0017, 0.9979, 0.5928], ["Si", 0.1684, 0.3354, 0.5928], ["Si", 0.333, 0.6716, 0.5925], ["Si", 0.3269, 0.1605, 0.5905], ["Si", 0.4923, 0.4948, 0.5931], ["Si", 0.6627, 0.8303, 0.5933], ["Si", 0.496, 0.9946, 0.5908], ["Si", 0.6622, 0.3272, 0.5956], ["Si", 0.8294, 0.6666, 0.5942], ["Si", 0.8338, 0.1603, 0.5933], ["C", 0.1619, 0.6645, 0.5805], ["C", 0.3312, 0.9973, 0.5777], ["C", 0.164, 0.167, 0.5788], ["C", 0.3316, 0.5032, 0.5793], ["C", 0.4991, 0.8317, 0.5781], ["C", 0.4967, 0.3295, 0.5803], ["C", 0.6611, 0.6617, 0.5804], ["C", 0.833, 0.9946, 0.5796], ["C", 0.6655, 0.1634, 0.5802], ["C", 0.8276, 0.4969, 0.5807], ["C", 0.9961, 0.8309, 0.5784], ["C", 0.9995, 0.3311, 0.5798], ["Si", 0.1655, 0.6661, 0.5387], ["Si", 0.333, 0.9994, 0.5375], ["Si", 0.1655, 0.1667, 0.5381], ["Si", 0.3332, 0.5011, 0.5384], ["Si", 0.5002, 0.8329, 0.5379], ["Si", 0.5001, 0.3329, 0.5388], ["Si", 0.6657, 0.6655, 0.539], ["Si", 0.8336, 0.9988, 0.5387], ["Si", 0.6667, 0.1664, 0.5389], ["Si", 0.8317, 0.4992, 0.5392], ["Si", 0.9987, 0.8326, 0.5381], ["Si", 0.0001, 0.3329, 0.5387], ["C", 0.1667, 0.5, 0.5249], ["C", 0.3333, 0.8333, 0.5249], ["C", 0.1667, 1.0, 0.5249], ["C", 0.3333, 0.3333, 0.5249], ["C", 0.5, 0.6667, 0.5249], ["C", 0.5, 0.1667, 0.5249], ["C", 0.6667, 0.5, 0.5249], ["C", 0.8333, 0.8333, 0.5249], ["C", 0.6667, 1.0, 0.5249], ["C", 0.8333, 0.3333, 0.5249], ["C", 0.0, 0.6667, 0.5249], ["C", 0.0, 0.1667, 0.5249], ["Si", 0.1667, 0.5, 0.4839], ["Si", 0.3333, 0.8333, 0.4839], ["Si", 0.1667, 1.0, 0.4839], ["Si", 0.3333, 0.3333, 0.4839], ["Si", 0.5, 0.6667, 0.4839], ["Si", 0.5, 0.1667, 0.4839], ["Si", 0.6667, 0.5, 0.4839], ["Si", 0.8333, 0.8333, 0.4839], ["Si", 0.6667, 1.0, 0.4839], ["Si", 0.8333, 0.3333, 0.4839], ["Si", 0.0, 0.6667, 0.4839], ["Si", 0.0, 0.1667, 0.4839], ["C", 0.1667, 0.6667, 0.4703], ["C", 0.3333, 0.0, 0.4703], ["C", 0.1667, 0.1667, 0.4703], ["C", 0.3333, 0.5, 0.4703], ["C", 0.5, 0.8333, 0.4703], ["C", 0.5, 0.3333, 0.4703], ["C", 0.6667, 0.6667, 0.4703], ["C", 0.8333, 0.0, 0.4703], ["C", 0.6667, 0.1667, 0.4703], ["C", 0.8333, 0.5, 0.4703], ["C", 0.0, 0.8333, 0.4703], ["C", 0.0, 0.3333, 0.4703], ["Si", 0.1667, 0.6667, 0.4294], ["Si", 0.3333, 0.0, 0.4294], ["Si", 0.1667, 0.1667, 0.4294], ["Si", 0.3333, 0.5, 0.4294], ["Si", 0.5, 0.8333, 0.4294], ["Si", 0.5, 0.3333, 0.4294], ["Si", 0.6667, 0.6667, 0.4294], ["Si", 0.8333, 0.0, 0.4294], ["Si", 0.6667, 0.1667, 0.4294], ["Si", 0.8333, 0.5, 0.4294], ["Si", 0.0, 0.8333, 0.4294], ["Si", 0.0, 0.3333, 0.4294], ["C", 1.0, 0.5, 0.4159], ["C", 0.1667, 0.8333, 0.4159], ["C", 0.0, 0.0, 0.4159], ["C", 0.1667, 0.3333, 0.4159], ["C", 0.3333, 0.6667, 0.4159], ["C", 0.3333, 0.1667, 0.4159], ["C", 0.5, 0.5, 0.4159], ["C", 0.6667, 0.8333, 0.4159], ["C", 0.5, 1.0, 0.4159], ["C", 0.6667, 0.3333, 0.4159], ["C", 0.8333, 0.6667, 0.4159], ["C", 0.8333, 0.1667, 0.4159], ["Si", 1.0, 0.5, 0.375], ["Si", 0.1667, 0.8333, 0.375], ["Si", 0.0, 0.0, 0.375], ["Si", 0.1667, 0.3333, 0.375], ["Si", 0.3333, 0.6667, 0.375], ["Si", 0.3333, 0.1667, 0.375], ["Si", 0.5, 0.5, 0.375], ["Si", 0.6667, 0.8333, 0.375], ["Si", 0.5, 1.0, 0.375], ["Si", 0.6667, 0.3333, 0.375], ["Si", 0.8333, 0.6667, 0.375], ["Si", 0.8333, 0.1667, 0.375], ["C", 0.1667, 0.6667, 0.3613], ["C", 0.3333, 0.0, 0.3613], ["C", 0.1667, 0.1667, 0.3613], ["C", 0.3333, 0.5, 0.3613], ["C", 0.5, 0.8333, 0.3613], ["C", 0.5, 0.3333, 0.3613], ["C", 0.6667, 0.6667, 0.3613], ["C", 0.8333, 0.0, 0.3613], ["C", 0.6667, 0.1667, 0.3613], ["C", 0.8333, 0.5, 0.3613], ["C", 0.0, 0.8333, 0.3613], ["C", 0.0, 0.3333, 0.3613], ["H", 0.1667, 0.6667, 0.3382], ["H", 0.3333, 0.0, 0.3382], ["H", 0.1667, 0.1667, 0.3382], ["H", 0.3333, 0.5, 0.3382], ["H", 0.5, 0.8333, 0.3382], ["H", 0.5, 0.3333, 0.3382], ["H", 0.6667, 0.6667, 0.3382], ["H", 0.8333, 0.0, 0.3382], ["H", 0.6667, 0.1667, 0.3382], ["H", 0.8333, 0.5, 0.3382], ["H", 0.0, 0.8333, 0.3382], ["H", 0.0, 0.3333, 0.3382], ["Si", 0.0031, 0.5029, 0.0001], ["Si", 0.171, 0.8357, 0.9999], ["Si", 0.0026, 0.001, 0.0072], ["Si", 0.1661, 0.3375, 0.0012], ["Si", 0.3386, 0.6745, 0.9993], ["Si", 0.3364, 0.1656, 0.9988], ["Si", 0.4982, 0.5047, 0.9992], ["Si", 0.6689, 0.8304, 0.9992], ["Si", 0.5042, 0.0021, 0.9985], ["Si", 0.6678, 0.3345, 0.9994], ["Si", 0.831, 0.6686, 0.9993], ["Si", 0.8457, 0.1763, 0.9976], ["C", 0.1695, 0.67, 0.0138], ["C", 0.3368, 0.002, 0.0133], ["C", 0.1703, 0.169, 0.0132], ["C", 0.3336, 0.5033, 0.0133], ["C", 0.5076, 0.8382, 0.0136], ["C", 0.5, 0.3359, 0.0124], ["C", 0.6659, 0.6666, 0.014], ["C", 0.8349, 0.0018, 0.0122], ["C", 0.6726, 0.1691, 0.012], ["C", 0.8338, 0.5026, 0.013], ["C", 0.002, 0.8337, 0.0138], ["C", 0.0025, 0.337, 0.0148], ["Si", 0.1676, 0.6672, 0.0542], ["Si", 0.3346, 0.0002, 0.054], ["Si", 0.1679, 0.1672, 0.0551], ["Si", 0.3333, 0.5013, 0.0541], ["Si", 0.5014, 0.8341, 0.054], ["Si", 0.5002, 0.3338, 0.0538], ["Si", 0.6655, 0.6657, 0.0544], ["Si", 0.8324, 0.0002, 0.0546], ["Si", 0.6681, 0.1671, 0.0535], ["Si", 0.8328, 0.5001, 0.0539], ["Si", 0.0003, 0.8326, 0.0551], ["Si", 0.9999, 0.3344, 0.0547], ["C", 0.1667, 0.5, 0.068], ["C", 0.3333, 0.8333, 0.068], ["C", 0.1667, 1.0, 0.068], ["C", 0.3333, 0.3333, 0.068], ["C", 0.5, 0.6667, 0.068], ["C", 0.5, 0.1667, 0.068], ["C", 0.6667, 0.5, 0.068], ["C", 0.8333, 0.8333, 0.068], ["C", 0.6667, 1.0, 0.068], ["C", 0.8333, 0.3333, 0.068], ["C", 0.0, 0.6667, 0.068], ["C", 0.0, 0.1667, 0.068], ["Si", 0.1667, 0.5, 0.1089], ["Si", 0.3333, 0.8333, 0.1089], ["Si", 0.1667, 1.0, 0.1089], ["Si", 0.3333, 0.3333, 0.1089], ["Si", 0.5, 0.6667, 0.1089], ["Si", 0.5, 0.1667, 0.1089], ["Si", 0.6667, 0.5, 0.1089], ["Si", 0.8333, 0.8333, 0.1089], ["Si", 0.6667, 1.0, 0.1089], ["Si", 0.8333, 0.3333, 0.1089], ["Si", 0.0, 0.6667, 0.1089], ["Si", 0.0, 0.1667, 0.1089], ["C", 0.1667, 0.6667, 0.1226], ["C", 0.3333, 0.0, 0.1226], ["C", 0.1667, 0.1667, 0.1226], ["C", 0.3333, 0.5, 0.1226], ["C", 0.5, 0.8333, 0.1226], ["C", 0.5, 0.3333, 0.1226], ["C", 0.6667, 0.6667, 0.1226], ["C", 0.8333, 0.0, 0.1226], ["C", 0.6667, 0.1667, 0.1226], ["C", 0.8333, 0.5, 0.1226], ["C", 0.0, 0.8333, 0.1226], ["C", 0.0, 0.3333, 0.1226], ["Si", 0.1667, 0.6667, 0.1634], ["Si", 0.3333, 0.0, 0.1634], ["Si", 0.1667, 0.1667, 0.1634], ["Si", 0.3333, 0.5, 0.1634], ["Si", 0.5, 0.8333, 0.1634], ["Si", 0.5, 0.3333, 0.1634], ["Si", 0.6667, 0.6667, 0.1634], ["Si", 0.8333, 0.0, 0.1634], ["Si", 0.6667, 0.1667, 0.1634], ["Si", 0.8333, 0.5, 0.1634], ["Si", 0.0, 0.8333, 0.1634], ["Si", 0.0, 0.3333, 0.1634], ["C", 1.0, 0.5, 0.1769], ["C", 0.1667, 0.8333, 0.1769], ["C", 0.0, 0.0, 0.1769], ["C", 0.1667, 0.3333, 0.1769], ["C", 0.3333, 0.6667, 0.1769], ["C", 0.3333, 0.1667, 0.1769], ["C", 0.5, 0.5, 0.1769], ["C", 0.6667, 0.8333, 0.1769], ["C", 0.5, 1.0, 0.1769], ["C", 0.6667, 0.3333, 0.1769], ["C", 0.8333, 0.6667, 0.1769], ["C", 0.8333, 0.1667, 0.1769], ["Si", 1.0, 0.5, 0.2179], ["Si", 0.1667, 0.8333, 0.2179], ["Si", 0.0, 0.0, 0.2179], ["Si", 0.1667, 0.3333, 0.2179], ["Si", 0.3333, 0.6667, 0.2179], ["Si", 0.3333, 0.1667, 0.2179], ["Si", 0.5, 0.5, 0.2179], ["Si", 0.6667, 0.8333, 0.2179], ["Si", 0.5, 1.0, 0.2179], ["Si", 0.6667, 0.3333, 0.2179], ["Si", 0.8333, 0.6667, 0.2179], ["Si", 0.8333, 0.1667, 0.2179], ["C", 0.1667, 0.6667, 0.2315], ["C", 0.3333, 0.0, 0.2315], ["C", 0.1667, 0.1667, 0.2315], ["C", 0.3333, 0.5, 0.2315], ["C", 0.5, 0.8333, 0.2315], ["C", 0.5, 0.3333, 0.2315], ["C", 0.6667, 0.6667, 0.2315], ["C", 0.8333, 0.0, 0.2315], ["C", 0.6667, 0.1667, 0.2315], ["C", 0.8333, 0.5, 0.2315], ["C", 0.0, 0.8333, 0.2315], ["C", 0.0, 0.3333, 0.2315], ["H", 0.1667, 0.6667, 0.2547], ["H", 0.3333, 0.0, 0.2547], ["H", 0.1667, 0.1667, 0.2547], ["H", 0.3333, 0.5, 0.2547], ["H", 0.5, 0.8333, 0.2547], ["H", 0.5, 0.3333, 0.2547], ["H", 0.6667, 0.6667, 0.2547], ["H", 0.8333, 0.0, 0.2547], ["H", 0.6667, 0.1667, 0.2547], ["H", 0.8333, 0.5, 0.2547], ["H", 0.0, 0.8333, 0.2547], ["H", 0.0, 0.3333, 0.2547], ["N", 0.591, 0.7741, 0.7596], ["O", 0.1219, 0.1204, 0.72], ["B", 0.1747, 0.3669, 0.8966], ["O", 0.3446, 0.7037, 0.6286], ["B", 0.1743, 0.9498, 0.8209], ["N", 0.8298, 0.6864, 0.9626], ["N", 0.6041, 0.0296, 0.7621], ["B", 0.4227, 0.1873, 0.8827], ["O", 0.0414, 0.3038, 0.7594], ["N", 0.2363, 0.8598, 0.8125], ["Dy", 0.1258, 0.9048, 0.714], ["N", 0.9978, 0.4917, 0.6904], ["Dy", 0.9944, 0.6559, 0.9377], ["B", 0.4133, 0.3947, 0.6949], ["Dy", 0.8386, 0.12, 0.8486], ["B", 0.3307, 0.8563, 0.6918], ["Dy", 0.4921, 0.7013, 0.7115], ["O", 0.823, 0.1819, 0.8937], ["N", 0.2356, 0.3608, 0.7951], ["B", 0.3186, 0.8099, 0.8224], ["O", 0.0298, 0.9947, 0.629], ["B", 0.1475, 0.395, 0.7775], ["N", 0.6764, 0.9378, 0.696], ["O", 0.0789, 0.658, 0.75], ["O", 0.7234, 0.7301, 0.9189], ["N", 0.4968, 0.9928, 0.9611], ["N", 0.5918, 0.9592, 0.8603], ["B", 0.6936, 0.1573, 0.7448], ["O", 0.7929, 0.2677, 0.8216], ["O", 0.8414, 0.9138, 0.8517], ["O", 0.8215, 0.7875, 0.7739], ["O", 0.4975, 0.7059, 0.8742], ["O", 0.6839, 0.8147, 0.9631], ["O", 0.1967, 0.3502, 0.6286], ["B", 0.1432, 0.5944, 0.6967], ["O", 0.9799, 0.4835, 0.6288], ["O", 0.847, 0.1533, 0.6277], ["N", 0.4023, 0.7574, 0.8305], ["Dy", 0.6941, 0.1796, 0.934], ["O", 0.9197, 0.7614, 0.6903], ["B", 0.328, 0.4057, 0.6427], ["O", 0.6289, 0.1204, 0.6742], ["B", 0.1663, 0.9993, 0.6392], ["B", 0.7817, 0.6601, 0.703], ["O", 0.074, 0.8516, 0.9073], ["O", 0.1521, 0.326, 0.9663], ["O", 0.1626, 0.8383, 0.9647], ["B", 0.9698, 0.2509, 0.8956], ["N", 0.6978, 0.5173, 0.8654], ["Dy", 0.2855, 0.9824, 0.9268], ["N", 0.0626, 0.3161, 0.9196], ["B", 0.4985, 0.807, 0.8551], ["O", 0.47, 0.9677, 0.6266], ["B", 0.8279, 0.3792, 0.8071], ["B", 0.2017, 0.6655, 0.7611], ["O", 0.4285, 0.4728, 0.7193], ["B", 0.5894, 0.981, 0.681], ["Dy", 0.9282, 0.4165, 0.7373], ["B", 0.0394, 0.1352, 0.7023], ["Dy", 0.4082, 0.5912, 0.7983], ["O", 0.5915, 0.5652, 0.778], ["B", 0.801, 0.074, 0.7052], ["O", 0.1601, 0.8567, 0.6272], ["B", 0.756, 0.4734, 0.89], ["O", 0.3327, 0.7826, 0.7622], ["Dy", 0.2346, 0.2669, 0.8391], ["O", 0.9962, 0.0876, 0.8178], ["B", 0.6782, 0.7103, 0.7704], ["Dy", 0.982, 0.7376, 0.7866], ["Dy", 0.8832, 0.7633, 0.8799], ["Dy", 0.4926, 0.3492, 0.9375], ["B", 0.5301, 0.0235, 0.874], ["N", 0.0726, 0.2781, 0.8716], ["O", 0.8379, 0.6849, 0.6295], ["N", 0.4397, 0.8597, 0.6729], ["Dy", 0.3714, 0.0092, 0.7708], ["O", 0.6534, 0.3221, 0.964], ["O", 0.3955, 0.8337, 0.9202], ["O", 0.3269, 0.3948, 0.6722], ["N", 0.4493, 0.2741, 0.8569], ["Dy", 0.5596, 0.395, 0.7443], ["O", 0.7721, 0.5659, 0.7234], ["B", 0.0273, 0.2814, 0.9498], ["O", 0.4818, 0.3155, 0.6944], ["O", 0.1934, 0.0071, 0.6688], ["Dy", 0.147, 0.1473, 0.771], ["N", 0.7997, 0.1754, 0.7238], ["O", 0.6739, 0.6787, 0.6911], ["O", 0.3943, 0.5037, 0.8429], ["O", 0.2993, 0.1291, 0.6259], ["O", 0.0023, 0.5031, 0.9655], ["O", 0.6727, 0.3632, 0.9088], ["O", 0.6498, 0.3087, 0.631], ["O", 0.3557, 0.9557, 0.7124], ["Dy", 0.8611, 0.2903, 0.6617], ["Dy", 0.8106, 0.8727, 0.6603], ["B", 0.9535, 0.9572, 0.8319], ["O", 0.2505, 0.0912, 0.8122], ["B", 0.7524, 0.7445, 0.9484], ["N", 0.8791, 0.1949, 0.9608], ["O", 0.4917, 0.5143, 0.9634], ["O", 0.1855, 0.5452, 0.778], ["O", 0.3689, 0.2006, 0.7577], ["N", 0.9316, 0.1182, 0.6857], ["B", 0.399, 0.5537, 0.87], ["B", 0.4138, 0.8445, 0.9504], ["B", 0.604, 0.9055, 0.7613], ["O", 0.2527, 0.5939, 0.7105], ["O", 0.4599, 0.4709, 0.6286], ["O", 0.6557, 0.8312, 0.6282], ["N", 0.3243, 0.4773, 0.8958], ["O", 0.1849, 0.7479, 0.687], ["N", 0.4728, 0.087, 0.8891], ["N", 0.3593, 0.7051, 0.9635], ["B", 0.4186, 0.8371, 0.6414], ["O", 0.8995, 0.5663, 0.895], ["N", 0.0253, 0.8732, 0.8303], ["Dy", 0.4739, 0.671, 0.9266], ["O", 0.1299, 0.9294, 0.7607], ["B", 0.5704, 0.4008, 0.8589], ["Dy", 0.4616, 0.1666, 0.6608], ["Dy", 0.9986, 0.662, 0.6553], ["O", 0.3351, 0.1632, 0.9633], ["O", 0.6899, 0.2834, 0.7508], ["O", 0.8702, 0.4911, 0.7917], ["O", 0.3386, 0.1944, 0.9045]]}, "definitions": "The barrier for holes is the channel's valence edge less the insulator's, and that for electrons is the insulator's conduction edge less the channel's. By our own rule, the glass's valence edge passes over one filled level for every 20 anions, which in oxides usually puts it 0.2 to 0.7 eV under the highest, and with nitrogen can put it further. Its conduction edge passes over up to as many empty levels that are spread over fewer than ten atoms.", "run_times": ["r²SCAN and HSE06 on the channel's crystal in our DFT code (8 atoms): 8 s on 16 vCPUs (Intel Xeon).", "melt, quench and vibrations of the glass with PET-MAD, 6 runs (120 atoms): 1,393 to 1,706 s each on 4 vCPUs (Intel Xeon).", "r²SCAN relaxation of the glass in our DFT code, 6 runs (120 atoms): 277 to 941 s each on 16 vCPUs (Intel Xeon).", "levels of the glass in our DFT code, once with HSE06 and twice with dielectric-dependent PBE0, 6 runs (120 atoms): 308 to 363 s each on 16 vCPUs (Intel Xeon).", "melt and quench of the insulator on the channel with PET-MAD, 10 runs (294 atoms): 1,207 to 2,501 s each on 16 vCPUs (AMD EPYC).", "r²SCAN relaxation of the stack in our DFT code, 10 runs (390 atoms): 227 to 602 s each on 16 vCPUs (Intel Xeon)."]}